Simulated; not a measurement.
{"formula": "Ba2V3O9", "space_group": "P2_1", "property": "magnetic ordering temperature, exchange couplings and magnons", "method": {"name": "r²SCAN+U (U = 1 eV on V) fit to collinear orders' energies, with a classical Monte Carlo", "program": "The DFT code and UppASD 6.0.2", "known_error": "On oxides and fluorides with a U it was mostly too low, and came within a quarter of the measured ordering temperature for 7 of 9 in our first test but only 1 of 11 in a second, where it gave 0.1 to 2 times the measured one, and it was far too high for a ferromagnetic iodide."}, "notes": ["The couplings are from the energies of collinear orders, with the relaxed crystal held. 13 runs were made, in cells of up to 56 atoms. The k-meshes have 12 to 24 points.", "The Curie–Weiss temperature is much rougher than an ordering temperature, and can have the wrong sign where couplings compete.", "A coupling's neighbours are the number of such pairs that an atom of its first site has, on average.", "With the same couplings, quantum spins S would have mean-field and Curie–Weiss temperatures (S + 1)/S times as large as these classical ones.", "With a U the couplings and magnons may still be too strong. Classical spins order too low, which can hide that in the temperature.", "An element's sites are numbered as they come in the structure.", "The remaining notes are on the crystal's structure and ground state.", "r²SCAN+U can choose the wrong magnetic order, or give one to a crystal that really has none.", "A U can give moments to a compound with one d electron that really has none, as it does the metal SrVO₃, and VO₂, whose ions really pair."], "caution": "Some of these results are doubtful; see the notes after them.", "structure": {"cell": {"a": 8.341, "b": 5.884, "c": 9.365, "beta": 114.53}, "sites": [["Ba", "2a", 0.2041, 0, 0.0904], ["Ba", "2a", 0.2041, 0.5313, 0.7327], ["V", "2a", 0.0832, 0.5011, 0.309], ["V", "2a", 0.486, 0.506, 0.1828], ["V", "2a", 0.4772, 0.2287, 0.4909], ["O", "2a", 0.0093, 0.7383, 0.2004], ["O", "2a", 0.0178, 0.2816, 0.1811], ["O", "2a", 0.0169, 0.9645, 0.5716], ["O", "2a", 0.2767, 0.5127, 0.049], ["O", "2a", 0.3223, 0.5054, 0.4252], ["O", "2a", 0.3397, 0.0112, 0.4253], ["O", "2a", 0.3792, 0.99, 0.9078], ["O", "2a", 0.4821, 0.7604, 0.702], ["O", "2a", 0.474, 0.2535, 0.7019]], "relaxed_in": "r²SCAN+U (U = 1 eV on V)", "starting_structure": "a measured one from the Crystallography Open Database"}, "values": {"neel_temperature_K": null, "mean_field_temperature_K": 9.5, "curie_weiss_temperature_K": -9.4, "model_keeps_the_order": true, "magnon_bandwidth_meV": 4.9, "fastest_magnon_speed_km_per_s": 2.2, "mean_spins_with_what_they_induce_μB": {"V3": 1.0}, "chief_couplings": [{"pair": "V3–V3", "distance_Å": 2.96, "neighbours": 2, "spins": "opposed", "J_meV": -1.22}, {"pair": "V3–V3", "distance_Å": 5.88, "neighbours": 2, "spins": "parallel", "J_meV": 0.0}]}, "ground_state": {"method": "r²SCAN+U", "program": "dft", "energy_above_hull_meV_per_atom": 0, "magnetic_order": "antiferromagnetic"}, "notes_on_the_results": {"notes": ["They are fitted to E = −Σ J e·e over pairs of unit vectors, so a positive J favours parallel spins. There are 4 couplings, out to 9.4 Å, which take in those of longer bonds. Of the couplings, 2 are too small to tell from none, and taken as none. The fit misses the energies by 0.00 meV per spin, where those energies span 2.4 meV per spin.", "All of one atom's couplings add up to: V3 +2.45 meV. In such a sum each counts as positive where it favours this order. In the model, parallel spins lie 2.4 meV per spin above this order, with the structure held.", "In the model this order is stable against every small turn, so no spiral, canting or other order lies lower.", "In a classical Monte Carlo (UppASD) it orders at 0.29 K, against 9.5 K in mean field. Its couplings of over a twentieth of the strongest join the spins only into chains. The Monte Carlo's figure then rests on what little holds the order together, and on the shape of the sample that was simulated, so it isn't given as a value. Whether and where the real crystal orders would also depend on quantum fluctuations and on the anisotropy, which is left out.", "The magnons are from linear spin-wave theory without anisotropy. The long waves' speed in the slowest direction couldn't be settled.", "The remaining notes are on the crystal's structure and ground state.", "In rougher runs, whose k-points may differ, another magnetic order has nearly the lowest one's energy, and a gap in r²SCAN+U that is about 0.4 eV narrower."]}, "run_times": {"this_property": ["r²SCAN+U single point, 13 runs (spin-polarised): from 15 s (28 atoms, 24 k-points) to 97 s (56 atoms, 12 k-points) on 16 vCPUs, summing to 11 min.", "UppASD, classical Heisenberg Monte Carlo temperature scan with the model's ground state and spin waves (2 spins and 4 couplings per cell, supercells of some thousands of spins): 28 s on 16 vCPUs (AMD EPYC).", "Together these used 3.1 vCPU-hours."]}}